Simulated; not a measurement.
{"formula": "Rh4Zn2GaSi", "space_group": "P4/mmm", "property": "plasma frequency and Fermi velocity", "method": {"name": "r²SCAN", "program": "The DFT code and BoltzTraP2 26.3.1", "known_error": "In our tests on 28 metals, its plasma frequencies missed the measured ones by 13% in the median and were mostly too high, most of all in the magnets Fe and FeSn, at 1.7 and 2.6 times the measured."}, "notes": ["BoltzTraP2 interpolated the bands from 468 irreducible k-points. The sums over the Fermi surface are at 300 K, without spin–orbit coupling. The plasma frequency is Drude's, unscreened. All electrons are taken to have one mean free path λ, which isn't calculated. Correlations that make electrons heavier are left out."], "values": {"plasma_frequency_eV": 4.85, "rms_fermi_velocity_1e5_m_per_s": 7.96, "resistivity_times_mean_free_path_1e-16_ohm_m2": 20.7, "lowest_plasma_frequency_eV": 4.82, "highest_plasma_frequency_eV": 4.87, "resistivity_times_mean_free_path_along_best_axis_1e-16_ohm_m2": 20.4, "resistivity_times_mean_free_path_along_worst_axis_1e-16_ohm_m2": 20.8}, "structure": {"cell": {"a": 4.189, "c": 5.948}, "sites": [["Rh", "4i", 0, 0.5, 0.2422], ["Zn", "1a", 0, 0, 0], ["Zn", "1d", 0.5, 0.5, 0.5], ["Ga", "1b", 0, 0, 0.5], ["Si", "1c", 0.5, 0.5, 0]], "relaxed_in": "r²SCAN", "starting_structure": "a calculated one from the Open Quantum Materials Database"}, "ground_state": {"method": "r²SCAN", "program": "dft", "energy_above_hull_meV_per_atom": 0, "magnetic_order": "none"}, "notes_on_the_results": {"notes": ["The plasma frequency is 4.87 eV in the ab plane and 4.82 along c, with a root mean square of 4.85. On their own k-mesh, these sums have 0.19 states per eV and atom at the Fermi level.", "The resistivity times λ is 20.8 × 10⁻¹⁶ Ω m² in the ab plane and 20.4 along c, with a harmonic mean of 20.7."]}, "run_times": {"this_property": ["r²SCAN single point with band energies, 2 runs (8 atoms, 490 k-points): 14 s (bands at 84 k-points) and 18 s (bands at 189 k-points) on 4 vCPUs (AMD EPYC).", "r²SCAN single point with band energies, 3 runs (8 atoms, 490 k-points): from 9 s (bands at 320 k-points) to 10 s (bands at 468 k-points) on 16 vCPUs (AMD EPYC), summing to 28 s.", "BoltzTraP2, band interpolation and Boltzmann transport, 3 runs (8 atoms, 6 bands): from 10 s (468 irreducible k-points) to 16 s (84 irreducible k-points) on 4 vCPUs (AMD EPYC), summing to 41 s.", "Together these used 12 vCPU-minutes."]}}